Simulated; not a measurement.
{"formula": "SnWO4", "space_group": "Pnna", "property": "spin–orbit splittings at the band edges", "method": {"name": "r²SCAN with spin–orbit coupling", "program": "dft", "known_error": "In our tests on 11 semiconductors with no atom heavier than tellurium, r²SCAN's split-off energies were typically 5% under the measured ones (in Carrier and Wei, arXiv:cond-mat/0403409), while its gaps are usually too narrow, and its spin splittings have had only one test against measurement (Sakano et al., arXiv:1205.3005)."}, "notes": ["The bands, and so the gap, were made self-consistent with spin–orbit coupling, with no atom moved.", "The crystal has an inversion, which with time reversal keeps every level twofold, so no band's spins are split.", "Coordinates of k are in the reciprocal axes of the conventional cell.", "The remaining notes are on the crystal's structure and ground state.", "The gap in r²SCAN is typically 20 to 30% too narrow, by our tests."], "structure": {"cell": {"a": 5.629, "b": 11.713, "c": 5.017}, "sites": [["Sn", "4c", 0.25, 0, 0.2132], ["W", "4d", 0.6616, 0.25, 0.25], ["O", "8e", 0.0965, 0.1049, 0.8988], ["O", "8e", 0.1311, 0.7036, 0.999]], "relaxed_in": "r²SCAN", "starting_structure": "a measured one from the Crystallography Open Database"}, "values": {"r²SCAN_gap_without_the_coupling_eV": 1.54, "r²SCAN_gap_with_the_coupling_eV": 1.47, "valence_top_at": "near k = (0, 0, 0.24)", "conduction_bottom_at": "near k = (0, 0.5, 0.15)", "valence_spin_splitting_meV": 0, "valence_spin_splitting_coefficient_α_eV_Å": 0, "conduction_spin_splitting_meV": 0, "conduction_spin_splitting_coefficient_α_eV_Å": 0}, "measured": ["Measured: band gap 1.7 eV (α (orthorhombic), indirect, approximate).", "Measured: band gap 1.7 eV (α, orthorhombic)."], "ground_state": {"method": "r²SCAN", "program": "dft", "energy_above_hull_meV_per_atom": 2, "magnetic_order": "none"}, "notes_on_the_results": {"notes": ["Without the coupling, neither edge is a threefold level that lies clear of the other bands, so no split-off energy is given."]}, "run_times": {"this_property": ["r²SCAN+SOC single point with band energies (24 atoms, 24 k-points, with a search for the band edges): 8.7 min on 16 vCPUs (AMD EPYC)."]}}